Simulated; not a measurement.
{"formula": "Rb3AuGe4", "space_group": "Pmmn", "property": "point defect", "of": {"defect": "interstitial H"}, "method": {"name": "HSE06 supercell at one k-point, with the atoms held where r²SCAN left them after a search in PBEsol, and corrected for its size", "program": "VASP 6.6.1, with our DFT code for the band gap and the permittivities, and pydefect 0.10.1 for the correction", "known_error": "Hydrogen's levels were 0.09 eV from measured ones on average in eight semiconductors."}, "notes": ["Charges from +1 to −1 were calculated, in a supercell of 64 atoms whose images lie 13.9 Å apart. There, at one mean-value k-point, away from Γ, VASP relaxed 13 defect structures with PBEsol, and then, with r²SCAN, the best at each charge that the defect held. A relaxation stops, often at its first step in the second functional, once it is predicted to gain under 4 meV more in the first or 8 meV in the second, and that gain is counted. One that runs out of steps may have up to 50 meV left. The size correction (after Kumagai and Oba) uses a static permittivity of 9.1 to 16.0 by axis.", "Only its likeliest places were calculated, so a lower one may have been missed. Only the nearest neighbours are listed, so longer bonds may be left out.", "The remaining notes are on the crystal's structure and ground state.", "In an intermetallic compound, boride, carbide or silicide of a transition metal, the gap in r²SCAN can be too wide as well as too narrow."], "caution": "Some of these results are doubtful; see the notes after them.", "values": {"host_band_gap_eV": 1.32, "stable_charges": null, "transition_levels": [{"charges": "+1/-1", "above_valence_band_eV": null, "below_conduction_band_eV": null}]}, "structure": {"origin_choice": 2, "cell": {"a": 6.943, "b": 12.505, "c": 6.136}, "sites": [["Rb", "2a", 0.25, 0.25, 0.0705], ["Rb", "4e", 0.25, 0.0149, 0.6661], ["Au", "2b", 0.25, 0.75, 0.8096], ["Ge", "4e", 0.25, 0.6404, 0.1724], ["Ge", "4f", 0.5543, 0.25, 0.5576]], "relaxed_in": "r²SCAN", "starting_structure": "a measured one from the Crystallography Open Database"}, "ground_state": {"method": "r²SCAN", "program": "our DFT code", "energy_above_hull_meV_per_atom": 0, "magnetic_order": "none"}, "notes_on_the_results": {"notes": ["VASP then ran HSE06 on four of the defect's structures and on the perfect cell, with the atoms held. Those are the states that were stable in r²SCAN or might become so, and the hybrid hasn't tested any other charge. The valence-band top is the perfect cell's highest level, moved by r²SCAN's step from its k-point to the true top, and the gap of 1.3 eV is HSE06's by our DFT code. These values leave out spin–orbit coupling, which narrows the ground state's gap by 0.09 eV.", "As the Fermi level rises through the gap, the defect's charge seems to go from +1 to −1. (+1/−1) isn't settled: at a charge of 0, the study in r²SCAN, with self-interaction taken out, traps its electron, and the hybrid binds it less than that study does, and by under 0.6 eV if at all, on a structure from that study. Whatever that state's energy, the charges +1 and −1 cross 0.89 eV above the valence-band top and 0.43 eV below the conduction-band bottom, so the donor level is at least that deep. The charge of −1 may not be stable at all, since the state at a charge of 0 may lie lower.", "Counting from the valence-band top, the study from r²SCAN's energies, in the same gap, has (+1/−1) at 0.82 eV.", "At a charge of +1, it has 2 Ge at 1.76 Å. At a charge of −1, it has 1 Ge at 1.83 Å.", "These further numbers aren't settled. A state at a charge of 0 isn't counted, since a carrier is bound less than in r²SCAN with its self-interaction taken out. If it is counted, then by HSE06's own states, at +1, 0 and −1, the metastable (+1/0) lies 0.18 eV below the conduction-band bottom."]}, "run_times": {"this_property": ["Our DFT code, r²SCAN single point (16 atoms, 18 k-points): 15 s on 4 vCPUs (AMD EPYC).", "Our DFT code, HSE06 single point with band energies (16 atoms, 32 k-points, bands at 5 k-points): 3.3 min on 32 vCPUs (AMD EPYC).", "Our DFT code, r²SCAN single point with band energies (16 atoms, 75 k-points, bands at 4 k-points): 29 s on 4 vCPUs (AMD EPYC).", "Our DFT code, r²SCAN DFPT Γ-point phonons, permittivity and Born charges with their ground state (16 atoms, 48 k-points, 168-point k-mesh for the density and further k-points of its own for the field's response): 4.0 min on 16 vCPUs (AMD EPYC).", "pydefect, finite-size charge corrections, 34 runs: 2 to 4 s each on 4 vCPUs (AMD EPYC), summing to 86 s.", "Its runs, timed or not, include those on the perfect crystal, and the semilocal search for the defect's structures."]}}